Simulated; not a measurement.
{"fragment": "Al(hfac)(CH3)", "formula": "AlC6H4O2F6", "abbreviations": {"hfac": "hexafluoroacetylacetonate, C5HO2F6"}, "face": "Rh(100)", "about": "Part of a network of reactions for the thermal atomic layer deposition of Rh on itself. The slab was cut from the crystal at rev-vdW-DF2's lattice (a = 3.811 Å), and is 7.6 Å thick, with its lowest 60% of atoms held. In rev-vdW-DF2 its surface energy is 14% above that of the lowest face that was tried, (111). In rev-vdW-DF2's tests of this slab with Cl, CO and an adatom, a finer k-mesh than the energies' moved an energy of adsorption by up to 0.01 eV (0.6%), a wider cell (where the site was the same) by 0.007 eV (0.4%), and more held layers by 0.02 eV (1.1%), where the percentages are of those energies' mean size.", "method": "Plane-wave PAW DFT. rev-vdW-DF2 made the structures and vibrations, from starts that learned potentials proposed, and r²SCAN+rVV10, optB88-vdW and RPBE are single points on those structures. optB88-vdW is close kin to rev-vdW-DF2, so their agreement shows little, and RPBE has no dispersion, so it binds large fragments too weakly. A star marks what is adsorbed. Each fragment is alone in its cell on a clean face, where a film that grows is crowded and rough. Energies are electronic, with no zero-point energy unless they say so. The slab is Rh125, with its lowest 75 atoms held, in a cell of 1.82 nm² by 25 Å, with a dipole correction. Its k-mesh is 2×2 shifted for structures and 3×3 shifted for energies, which are extrapolated from a Gaussian smearing of 0.2 eV. Each energy had a search for lower electronic states. rev-vdW-DF2's also tested for a magnet, and the other methods have spin only where it found one. Free molecules and solids were relaxed in rev-vdW-DF2 too, in cells and meshes of their own, and each method has one cutoff for them and the slab. Atoms count as bonded within 1.22 times the sum of their covalent radii plus 0.1 Å, and hollows of different stacking aren't told apart. Wavenumbers are with the slab held still, so by the reduced mass the stretch of a bond to one of its atoms is too low, by up to about half where that atom is much the lighter.", "search": "The learned potential PET-MAD relaxed 112 starts, which were made by docking it at random sites. It then tried 96 changes to the lowest. Another learned potential relaxed 144 more starts. DFT relaxed 4 of the proposed structures.", "known_errors": ["Against 9 binding energies of H, O and small molecules on Ru, Rh and Ir, derived from measurements, the mean absolute error was 0.33 eV (29% of the mean size) in rev-vdW-DF2, 0.49 (43%) in r²SCAN+rVV10, 0.33 (29%) in optB88-vdW and 0.29 (25%) in RPBE. In rev-vdW-DF2, all of them were too strong. RPBE's error is mostly that of NH₃ and two alkanes, which it binds too weakly or not at all. In rev-vdW-DF2, 7 differences between them of over 0.2 eV (0.61 on average) were 25% off, and 100% had the right sign. So rev-vdW-DF2 missed our pass mark (0.2 eV and 25%, with differences under 50% off and 85% right in sign). Trends between faces are barely tested. No measured case had a halogen, a precursor or a large ligand, or was on Mo or a compound.", "In all 26 whole reactions that were checked against tabulated enthalpies (of metal halides, carbonyls and RuO₄), all four methods put the way from the gaseous precursor to the film too far uphill, by a mean 1.6 to 1.9 eV a molecule (47% to 57% of the mean size). Their spread doesn't show this error, and how it's shared among the steps is unknown.", "A random 75 early fragments were searched again, about three times as hard and from another seed. In rev-vdW-DF2 that found a state over 0.1 eV lower (3% of a mean formation energy) in 6 of them, by at most 0.8 eV. The larger ones among them had had about 50 to 65 starts on PET-MAD, where later ones have 112."], "first_starts_that_became_something_else_on_PET-MAD": {"Al(CF3C(O)CC(CF3)O)(CH3)* + H*": 15, "Al(hfac)* + CH3*": 9, "Al(CF2C(O)CHC(CF3)O)(CH3)F*": 8, "Al(CF2C(O)CHC(CF3)O)(CH3)* + F*": 2, "others": 4}, "formation_energy_eV": {"reaction": "Al(solid) + 6 CH4(g) + 2 H2O(g) + 6 HF(g) → Al(hfac)(CH3)* + 15 H2(g)", "rev-vdW-DF2": 5.5, "r²SCAN+rVV10": 5.59, "optB88-vdW": 5.02, "RPBE": 9.56, "range": "4.54 eV, 71% of their mean size (0.57 eV without RPBE)", "signs": "agree"}, "in_rev-vdW-DF2": {"bonded": "Al to 2 Rh; O to 1 Rh (×2); C to 1 Rh (×2); C to 2 Rh", "bonds_to_the_slab_Å": {"Al1–Rh(s)": [2.59, 2.59], "O6–Rh(s)": [2.17], "C7–Rh(s)": [2.1], "C8–Rh(s)": [2.38, 2.38], "C10–Rh(s)": [2.1], "O11–Rh(s)": [2.17]}, "own_bonds_Å": {"Al1–C2": 1.95, "Al1–O6": 1.86, "O6–C7": 1.38, "C7–C8": 1.46, "C8–C10": 1.46, "Al1–O11": 1.86, "C10–O11": 1.38, "C10–C12": 1.53, "C12–F13": 1.36, "C12–F14": 1.35, "C12–F15": 1.36, "C7–C16": 1.53, "C16–F17": 1.35, "C16–F18": 1.36, "C16–F19": 1.36}, "bader_charge_e": -0.16, "bader_charges_e": {"Al1": 2.22, "C2": -0.72, "O6": -1.2, "C7": 0.49, "C8": -0.11, "C10": 0.49, "O11": -1.2, "C12": 1.75, "F13": -0.64, "F14": -0.64, "F15": -0.61, "C16": 1.75, "F17": -0.64, "F18": -0.61, "F19": -0.64}, "work_function_eV": {"clean": 5.37, "with_it": 5.4}, "d_band_centre_of_the_bonded_atoms_when_clean_eV": -1.69, "largest_move_of_a_slab_atom_Å": 0.14, "wavenumbers_cm-1": "39 53 56 63 64 73 77 84 90 102 128 197 200 201 217 265 281 284 339 344 364 380 380 489 501 505 515 569 592 612 647 650 666 667 684 745 769 796 877 974 984 1053 1065 1094 1097 1167 1168 1178 1210 1216 1378 1386 1397 2935 3016 3025 3082", "poses_and_their_eV_above_it_on_the_structures_mesh": [["Al to 2 Rh; O to 1 Rh (×2); C to 1 Rh (×2); C to 2 Rh", 0.0], ["Al to 3 Rh; O to 1 Rh (×2); C to 1 Rh (×3)", 0.46]], "structure_Å": "Al1 0.00 0.00 2.12; C2 -1.27 0.00 3.59; H3 -0.72 -0.03 4.55; H4 -1.89 0.90 3.57; H5 -1.93 -0.88 3.54; O6 1.27 -1.36 2.13; C7 2.65 -1.29 2.09; C8 3.32 0.00 2.07; H9 4.34 0.00 2.48; C10 2.65 1.29 2.09; O11 1.27 1.36 2.13; C12 3.22 2.32 3.07; F13 2.78 3.58 2.81; F14 4.57 2.34 3.07; F15 2.82 2.02 4.34; C16 3.22 -2.31 3.07; F17 4.57 -2.33 3.07; F18 2.82 -2.02 4.34; F19 2.79 -3.57 2.81; Rh(s) 0.67 -1.41 0.05; Rh(s) 0.67 1.41 0.05; Rh(s) 3.40 -1.38 0.13; Rh(s) 3.40 1.38 0.13"}, "run_times": ["a search for a fragment's poses with the learned potential PET-MAD (144 atoms): 1,179 s on 16 vCPUs (AMD EPYC).", "relaxations with a learned potential, and not DFT (144 atoms): 37 s on one shared H100.", "rev-vdW-DF2 relaxation of a slab, 5 runs (125 to 144 atoms): 209 to 1,731 s each on 16 vCPUs (AMD EPYC, Intel Xeon).", "a run of the DFT code that needed more memory, 2 runs (125 to 144 atoms): 396 to 912 s each on 16 vCPUs (AMD EPYC, Intel Xeon).", "rev-vdW-DF2 single point on a slab, with a search for lower electronic states, 2 runs (125 to 144 atoms): 733 to 1,073 s each on 32 vCPUs (AMD EPYC, Intel Xeon).", "r²SCAN+rVV10 single point on a slab, with a search for lower electronic states, 2 runs (125 to 144 atoms): 513 to 561 s each on 16 vCPUs (AMD EPYC, Intel Xeon).", "optB88-vdW single point on a slab, with a search for lower electronic states, 2 runs (125 to 144 atoms): 151 to 184 s each on 16 vCPUs (AMD EPYC).", "RPBE single point on a slab, with a search for lower electronic states, 2 runs (125 to 144 atoms): 188 to 285 s each on 16 vCPUs (AMD EPYC, Intel Xeon).", "rev-vdW-DF2 single point on a slab, with a search for lower electronic states (125 atoms): 210 s on 16 vCPUs (Intel Xeon).", "rev-vdW-DF2 force constants of an adsorbate by finite differences in the DFT code, 4 runs (144 atoms): 1,106 to 2,631 s each on 16 vCPUs (AMD EPYC, Intel Xeon)."]}